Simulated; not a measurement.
{"formula": "Sr5P3F", "space_group": "P6_3/mcm", "property": "Seebeck coefficient against doping and temperature", "of": {"carriers": "electrons"}, "method": {"name": "Boltzmann equation at a constant relaxation time, on r²SCAN's bands with spin–orbit coupling and without rVV10", "program": "The DFT code and BoltzTraP2 26.3.1", "known_error": "In our only tests with gaps over 1 eV in r²SCAN, on three oxides and TiCoSb, whose gaps reach 2.2 eV, it fell short of all 14 measured coefficients, typically by a third."}, "notes": ["BoltzTraP2 interpolated the bands from 75 k-points that symmetry leaves distinct, and misses further points near the edges by about 3 meV.", "Each mass is that of one parabolic band with as many electrons and the same conductivity or Seebeck coefficient.", "The values without an axis are for grains of all orientations side by side.", "While one sign of carrier conducts, the coefficient depends on how the relaxation time changes with energy, and not on its length. The second set of values has scattering in proportion to the density of states, which in doped crystals missed measurements by more, nearly always falling short, and sometimes had the wrong sign.", "The highest power factor is sought among the dopings of 10¹⁷ to 10²¹ per cm³ that give the coefficient the carriers' own sign, and leave the Fermi level within 0.5 eV of the gap.", "Doping only moves the Fermi level in the static crystal's bands, which is crude at 10²¹ per cm³. Phonon drag and polarons are left out, and whether the crystal can be so doped or so heated isn't calculated.", "The remaining notes are on the crystal's structure and ground state.", "The gap in r²SCAN+rVV10 is typically 20 to 30% too narrow, by our tests."], "caution": "Some of these results are doubtful; see the notes after them.", "structure": {"cell": {"a": 8.726, "c": 6.895}, "sites": [["Sr", "4d", "1/3", "2/3", 0], ["Sr", "6g", 0.2471, 0, 0.25], ["P", "6g", 0.6078, 0, 0.25], ["F", "2b", 0, 0, 0]], "relaxed_in": "r²SCAN+rVV10", "starting_structure": "a guess, made by putting other elements into another crystal's structure, and relaxing or resizing it with learned potentials"}, "values": {"net_doping_per_cm3": [1e+18, 1e+19, 1e+20, 1e+21], "seebeck_coefficient_microvolt_per_K": {"300 K": [-594, -397, -206, -44], "600 K": [-667, -469, -272, -93], "900 K": [-699, -514, -316, -133]}, "seebeck_coefficient_with_scattering_by_density_of_states_microvolt_per_K": {"300 K": [-492, -300, -146, -44], "600 K": [-623, -426, -237, -71], "900 K": [-488, -474, -280, -94]}, "seebeck_coefficient_by_axis_microvolt_per_K": {"a": {"300 K": [-571, -373, -181, -64], "600 K": [-664, -466, -272, -131], "900 K": [-718, -536, -342, -174]}, "c": {"300 K": [-607, -410, -218, -38], "600 K": [-669, -470, -272, -77], "900 K": [-690, -503, -305, -111]}}, "conductivity_over_relaxation_time_1e18_per_ohm_m_s": {"300 K": [0.033, 0.33, 3.1, 20], "600 K": [0.026, 0.26, 2.5, 20], "900 K": [0.022, 0.22, 2.1, 18]}, "conductivity_over_relaxation_time_by_axis_1e18_per_ohm_m_s": {"a": {"300 K": [0.017, 0.17, 1.5, 7.4], "600 K": [0.012, 0.12, 1.1, 9.0], "900 K": [0.01, 0.1, 1.0, 9.6]}, "c": {"300 K": [0.065, 0.65, 6.2, 47], "600 K": [0.054, 0.54, 5.2, 41], "900 K": [0.045, 0.45, 4.4, 35]}}, "undoped_seebeck_coefficient_microvolt_per_K": {"900 K": 401}, "undoped_seebeck_coefficient_with_scattering_by_density_of_states_microvolt_per_K": {"900 K": 662}, "undoped_seebeck_coefficient_by_axis_microvolt_per_K": {"a": {"900 K": 458}, "c": {"900 K": 366}}, "undoped_conductivity_over_relaxation_time_1e18_per_ohm_m_s": {"900 K": 0.0046}, "undoped_conductivity_over_relaxation_time_by_axis_1e18_per_ohm_m_s": {"a": {"900 K": 0.0027}, "c": {"900 K": 0.0086}}, "undoped_carriers_of_each_sign_per_cm3": {"900 K": 4.3e+16}, "fermi_level_above_the_conduction_band_bottom_eV": {"300 K": [-0.11, -0.05, 0.02, 0.15], "600 K": [-0.28, -0.16, -0.04, 0.14], "900 K": [-0.47, -0.29, -0.11, 0.12]}, "conductivity_mass_in_electron_masses": {"300 K": [0.84, 0.85, 0.91, 1.4], "600 K": [1.1, 1.1, 1.1, 1.4], "900 K": [1.3, 1.3, 1.3, 1.6]}, "seebeck_mass_in_electron_masses": {"300 K": [2.2, 2.2, 2.2, 1.5], "600 K": [1.9, 1.9, 1.9, 1.7], "900 K": [1.8, 1.8, 1.8, 1.7]}, "highest_power_factor_over_relaxation_time_1e10_W_per_m_K2_s": {"300 K": 14, "600 K": 23, "900 K": 33}, "doping_at_that_power_factor_per_cm3": {"300 K": 2e+20, "600 K": 3e+20, "900 K": 6e+20}, "seebeck_coefficient_at_that_power_factor_microvolt_per_K": {"300 K": -173, "600 K": -177, "900 K": -169}, "gap_of_these_bands_eV": 1.2}, "ground_state": {"method": "r²SCAN+rVV10", "program": "dft", "energy_above_hull_meV_per_atom": 0, "magnetic_order": "none"}, "notes_on_the_results": {"notes": ["The undoped crystal's own electrons and holes change the coefficient by 10 μV/K or more up to 10¹⁸ per cm³ at 900 K, and the second set's often at heavier doping and lower temperature too. Those values hang on the gap, and on giving electrons and holes the same relaxation time. r²SCAN usually makes a gap too narrow. HSE06 gives these bands a gap of 1.51 eV.", "The bands have a gap of 1.20 eV, against a gap of 1.20 eV without spin–orbit coupling.", "Within 0.3 eV of their bottom, the conduction bands have minima at Γ (one valley), at a point near k = (0.23, 0.23, 0) (6 valleys, 0.02 eV higher), at Γ (one valley, 0.13 eV higher), at K (2 valleys, 0.14 eV higher) and further off at other points. Here k is in the reciprocal axes of the conventional cell. Valleys with a barrier of under 15 meV between them count as one.", "The undoped values hang on the gap, and the coefficient above all on the assumption that electrons and holes have the same relaxation time. At 900 K they hold only for a perfect crystal, since a real one's defects can outnumber so few carriers. At 300 and 600 K the gap is too wide for the sums to give them."]}, "run_times": {"this_property": ["r²SCAN single point, 2 runs (18 atoms): 11 s (36 k-points) and 28 s (150 k-points) on 4 vCPUs.", "r²SCAN single point with band energies (18 atoms, 36 k-points, bands at 40 k-points): 12 s on 16 vCPUs (AMD EPYC).", "r²SCAN single point with band energies, 2 runs (18 atoms, 36 k-points): 16 s (bands at 11 k-points) and 21 s (bands at 8 k-points) on 4 vCPUs.", "r²SCAN+SOC single point with band energies, 3 runs (18 atoms, 36 k-points): from 23 s (bands at 20 k-points) to 48 s (bands at 51 k-points) on 16 vCPUs (AMD EPYC), summing to 1.7 min.", "BoltzTraP2, band interpolation and Boltzmann transport (18 atoms, 13 bands, 75 irreducible k-points): 4 s on 4 vCPUs (AMD EPYC).", "BoltzTraP2, band interpolation and search for valleys (18 atoms, 13 bands, 75 irreducible k-points): 2 s on 4 vCPUs (AMD EPYC).", "Together these used 36 vCPU-minutes."]}}